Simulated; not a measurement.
{"formula": "UOsB4", "space_group": "Cmmm", "property": "surface energy and work function", "of": {"face": "(0 1 0)", "termination": "U, with 2 B at 0.39 Å beneath it as cut"}, "method": {"name": "r²SCAN on a slab", "program": "dft", "known_error": "In our r²SCAN tests on four faces of Fe and Ni, work functions were 0.25 to 1.0 eV too low, and Fe's mean surface energy matched measurement; other magnets' are untested."}, "notes": ["The slab was started in the crystal's magnetic order, and no other was tried at the face.", "Its f electrons can settle in other orbitals than the crystal's, which isn't checked directly. In our tests that moved a metal's surface energy by about 0.1 J/m², and made an oxide's far too high.", "The surface stress is rough: in our test on one face of a metal, it went from 0.8 to 1.9 N/m with the mesh and the thickness.", "The moments are sizes, for each element's outermost atoms, however deep those lie. Each is within a sphere whose radius is about 0.4 of its atom's shortest bond, so a change in that bond at the face changes the value by that alone.", "The cut breaks 46.0 U–B (2.64 to 2.76 Å), 15.3 U–Os (3.15 to 3.16 Å), 7.7 B–B (1.76 to 1.77 Å) and 7.7 U–U (3.79 to 3.80 Å) bonds per nm², for the two new faces together.", "The slab is bare and stoichiometric. A learned potential (PET-OMat) chose its cut and starting positions, from which r²SCAN relaxed it. A reconstruction may have been missed, and no other thickness was tried.", "The values leave out spin–orbit coupling.", "The remaining notes are on the crystal's structure and ground state.", "A partly filled 5f shell has several states in r²SCAN, and a calculation can end in one that is up to 0.1 eV per atom above the lowest, with another gap and another ranking of the magnetic orders. In our tests, r²SCAN's volumes for metals with moments on uranium ran from 4% too small to 7% too large.", "DFT can miss strong correlation in the 5f bands of uranium, so the real states at the Fermi level may be quite different.", "r²SCAN can give a metal moments that are too large, or that the real one lacks, and can choose the wrong order."], "caution": "The crystal's structure or ground state is in some doubt; see the notes after the results.", "values": {"surface_energy_J_per_m2": 2.62, "work_function_eV": 3.1, "tensile_surface_stress_averaged_over_directions_N_per_m": 4.2, "outer_atoms_move_out_from_slab_middle_A": {"U": -0.02}, "moment_within_spheres_of_topmost_atoms_μB": {"U": 1.89}, "their_moment_within_spheres_in_the_crystal_μB": {"U": 1.52}}, "structure": {"cell": {"a": 7.351, "b": 9.446, "c": 3.55}, "sites": [["U", "4i", 0, 0.2004, 0], ["Os", "4g", 0.3104, 0, 0], ["B", "4h", 0.1213, 0, 0.5], ["B", "4j", 0, 0.4078, 0.5], ["B", "8q", 0.2227, 0.3411, 0.5]], "relaxed_in": "r²SCAN", "starting_structure": "a calculated one from the Materials Project", "slab": {"atoms": 72, "thickness_A": 14.2, "surface_cell": {"a": 3.55, "b": 14.7, "gamma": 90.0}}}, "ground_state": {"method": "r²SCAN", "program": "dft", "energy_above_hull_meV_per_atom": 0, "magnetic_order": "antiferromagnetic"}, "notes_on_the_results": {"notes": ["The remaining notes are on the crystal's structure and ground state.", "The ground state's moments on uranium are the spins alone, without the orbital moments that spin–orbit coupling brings. The real moments on uranium, and their order, may be quite different, and in many such metals they vanish.", "In its magnetic order, a distortion shifts atoms by up to 0.01 Å, which is averaged out in the structure that is given."]}, "run_times": {"this_property": ["The learned potential PET-OMat, first guess at the structure, which DFT may not use (24 atoms): 19 s on 4 vCPUs (Intel Xeon).", "The learned potential PET-OMat, screening and relaxations of candidate slabs, 4 runs: from 54 s (at most 96 atoms, 1 face) to 2.6 min (at most 200 atoms, 4 faces) on 16 vCPUs (AMD EPYC), summing to 7.0 min.", "r²SCAN relaxation in a fixed cell, with its SCF unconverged, 2 runs (120 atoms, 16 k-points, spin-polarised, cell with vacuum): 56 min to 2.1 h each on 16 vCPUs.", "r²SCAN relaxation in a fixed cell, out of memory (120 atoms, 16 k-points, spin-polarised, cell with vacuum): 4 s on 32 vCPUs (AMD EPYC).", "r²SCAN relaxation in a fixed cell, 2 runs (spin-polarised, cell with vacuum, 5 steps): 6.7 min (24 atoms, 77 k-points) and 23 min (72 atoms, 33 k-points) on 16 vCPUs.", "r²SCAN single point, 4 runs (spin-polarised): from 5.2 min (24 atoms, 160 k-points, cell with vacuum) to 31 min (72 atoms, 64 k-points, cell with vacuum) on 16 vCPUs, summing to 53 min.", "Together these used 72 vCPU-hours.", "These runs were for 3 cuts of its faces together."]}}